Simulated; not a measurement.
{"formula": "Sr3ZnPtO6", "space_group": "R-3c", "property": "lattice thermal conductivity", "of": {"temperature_K": 300}, "method": {"name": "the phonons' Boltzmann equation with three-phonon, four-phonon and isotope scattering, and wave-like tunnelling between branches, on forces from r²SCAN", "program": "The DFT code, phono3py 4.13 and FourPhonon 1.3, with our own scripts for the force constants", "known_error": "In our test of r²SCAN near 300 K on 7 crystals with such strongly damped phonons, it was typically a factor of 1.4 from the measured value, and mostly too low."}, "notes": ["The conductivity is a mean over directions, for the perfect lattice as it is at 0 K, whether or not that survives to this temperature.", "The force constants were fitted to the forces in 64 randomly displaced supercells, with Born charges found by perturbation theory with r²SCAN.", "The strongest bonds set the cubic forces' share, which says little of a loosely held atom.", "The carriers' medians are weighted by the heat that each mode carries, and that of the free path needn't be the product of the other two. These medians follow whichever modes still carry the heat, so more scattering can raise them.", "Branches are counted from the lowest at each wavevector.", "The phonons' mesh has 375 wavevectors, and a listed mode's share of the heat is that of all its equivalent wavevectors together. The modes nearest Γ also stand for the longer waves that the mesh misses, so their shares, and those of the lowest frequencies, depend on the mesh.", "Tunnelling between branches is in the conductivity, and is left out of the shares of the heat and of the medians.", "The grains' walls are taken to scatter every phonon. The values by axis within one grain have the bulk crystal's tunnelling.", "Wavevectors q are in the reciprocal axes of the conventional cell.", "The values leave out spin–orbit coupling.", "The remaining notes are on the crystal's structure and ground state.", "In our tests on compounds of Rh, Ir, Pd, Pt or Au with oxygen or a halogen, the gap in r²SCAN was typically 30 to 50% narrower than HSE06's, which may itself be too wide."], "caution": "Some of these results are doubtful; see the notes after them.", "structure": {"cell": {"a": 9.602, "c": 11.245}, "sites": [["Sr", "18e", 0.3644, 0, 0.25], ["Zn", "6a", 0, 0, 0.25], ["Pt", "6b", 0, 0, 0], ["O", "36f", 0.0202, 0.1727, 0.3861]], "relaxed_in": "r²SCAN", "starting_structure": "a measured one from the Crystallography Open Database"}, "values": {"conductivity_W_per_m_K": 2.3, "conductivity_by_axis_W_per_m_K": {"a": 1.9, "b": 1.9, "c": 3.1}, "isotopically_pure_conductivity_W_per_m_K": 2.3, "conductivity_in_100_nm_grains_W_per_m_K": 2.0, "conductivity_by_axis_within_one_100_nm_grain_W_per_m_K": {"a": 1.6, "b": 1.6, "c": 2.8}, "frequency_below_which_heat_is_carried_in_100_nm_grains_cm-1": {"50%": 72, "90%": 303}, "percent_of_heat_by_the_lowest_three_branches_in_100_nm_grains": 62, "lattice_thermal_diffusivity_mm2_per_s": 0.91, "isochoric_heat_capacity_MJ_per_m3_K": 2.54, "heat_carriers": {"median_free_path_nm": 10, "median_speed_km_per_s": 2.8, "median_lifetime_ps": 3.4, "percent_of_heat_capacity_that_carries_half_the_heat": 0.84}, "frequency_below_which_heat_is_carried_cm-1": {"50%": 59, "90%": 233}, "percent_of_heat_by_frequency_cm-1": {"0 to 100": 73, "100 to 200": 15, "200 to 300": 3, "300 to 400": 3, "400 to 500": 0, "500 to 600": 5, "over 600": 1}, "percent_of_heat_by_branch": {"1": 17, "2": 27, "3": 25, "4": 3, "5": 3, "6": 1, "7 to 66": 25}, "modes_that_carry_the_most_heat": [{"branch": 3, "at": "q = (1/5, 0, 0)", "equivalent_wavevectors": 6, "frequency_cm-1": 43, "speed_km_per_s": 5.2, "lifetime_ps": 11, "percent_of_heat": 7.5}, {"branch": 2, "at": "q = (1/5, 0, 1/5)", "equivalent_wavevectors": 6, "frequency_cm-1": 32, "speed_km_per_s": 3.3, "lifetime_ps": 20, "percent_of_heat": 4.3}, {"branch": 2, "at": "q = (1/5, 0, 0)", "equivalent_wavevectors": 6, "frequency_cm-1": 24, "speed_km_per_s": 3.0, "lifetime_ps": 18, "percent_of_heat": 4.0}, {"branch": 3, "at": "q = (0, 1/5, 1/5)", "equivalent_wavevectors": 6, "frequency_cm-1": 51, "speed_km_per_s": 5.0, "lifetime_ps": 6.3, "percent_of_heat": 3.2}, {"branch": 2, "at": "q = (0, 1/5, 1/5)", "equivalent_wavevectors": 6, "frequency_cm-1": 33, "speed_km_per_s": 3.3, "lifetime_ps": 14, "percent_of_heat": 3.1}, {"branch": 1, "at": "q = (1/5, 0, 1/5)", "equivalent_wavevectors": 6, "frequency_cm-1": 28, "speed_km_per_s": 2.9, "lifetime_ps": 15, "percent_of_heat": 2.5}, {"branch": 3, "at": "q = (0, 0, 1/5)", "equivalent_wavevectors": 2, "frequency_cm-1": 35, "speed_km_per_s": 5.8, "lifetime_ps": 11, "percent_of_heat": 2.3}, {"branch": 1, "at": "q = (1/5, 0, 0)", "equivalent_wavevectors": 6, "frequency_cm-1": 21, "speed_km_per_s": 2.5, "lifetime_ps": 13, "percent_of_heat": 2.1}], "heat_capacity_weighted_anharmonic_linewidth_percent_of_frequency": 5.3, "cubic_forces_at_classical_thermal_displacements_percent_of_harmonic": 15, "four_phonon_percent_of_heat_carrying_phonons_scattering": 14, "tunnelling_percent_of_conductivity": 26}, "ground_state": {"method": "r²SCAN", "program": "dft", "energy_above_hull_meV_per_atom": 0, "magnetic_order": "none"}, "notes_on_the_results": {"notes": ["The conductivity would be 14% higher without four-phonon scattering, and unchanged in the relaxation-time approximation.", "Our own correction for the longest sound waves, which phono3py's mesh samples poorly, gives 10% of the conductivity.", "Tunnelling isn't calculated again for the mean values without four-phonon scattering, with one isotope of each element and in grains, but is held at 0.60 W/(m K).", "By the fitted force constants, the lowest optical mode at Γ is 106 cm⁻¹, moving the atoms mostly perpendicular to c, with 60% of its kinetic energy on Zn and 37% on Sr; and the lowest mode of the waves that double the cell, at q = (0, 1/2, 1), is 44 cm⁻¹, with 67% of its kinetic energy on O and 33% on Sr.", "At 300 K its phonons are strongly damped. Heat then also shifts their frequencies, which is left out, and can change the value by a third or more.", "A separate calculation of its harmonic spectrum, by frozen waves, found no imaginary mode at its own wavevectors."]}, "run_times": {"this_property": ["Drawing of randomly displaced supercells: 2 s on 4 vCPUs (Intel Xeon).", "r²SCAN single point, 56 runs: from 10 s (110 atoms, 2 k-points) to 42 s (110 atoms, 2×2×2 k-mesh) on 16 vCPUs (AMD EPYC), summing to 18 min.", "r²SCAN single point, 12 runs (66 atoms, 4 k-points): 25 to 35 s each on 4 vCPUs (AMD EPYC), summing to 5.5 min.", "r²SCAN DFPT permittivity and Born charges with their ground state (22 atoms, 32 k-points, further k-points of its own for the field's response): 13 s on 16 vCPUs (AMD EPYC).", "phono3py and FourPhonon, phonon Boltzmann transport with three-phonon scattering and randomly sampled four-phonon processes, after a fit of force constants to given forces (22 atoms, 375 three-phonon q-points): 4.3 min on 16 vCPUs (AMD EPYC).", "Together these used 6.3 vCPU-hours."]}}